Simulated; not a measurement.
{"formula": "SrVO3", "space_group": "P2_1/m", "property": "quasiparticle band gap", "method": {"name": "G₀W₀ from r²SCAN, without phonons or spin–orbit coupling, but for the values that name the coupling", "program": "VASP 6.6.1", "known_error": "In our tests on 16 magnetic insulators of 3d metals, G₀W₀ from r²SCAN missed the measured gap, mostly an optical one, by 0.35 eV on average and by 1.1 at worst, and was usually too narrow."}, "notes": ["The d orbitals of V are filled as in the ground state, but neither r²SCAN nor G₀W₀ has a U.", "VASP gives the quasiparticle levels, in the ground state's magnetic order, and our own scripts extrapolate them in k-points and basis and interpolate them between k-points.", "Coordinates of k are in the reciprocal axes of the conventional cell.", "The remaining notes are on the crystal's structure and ground state.", "r²SCAN+U can choose the wrong magnetic order, or give one to a crystal that really has none.", "A U can give moments to a compound with one d electron that really has none, as it does the metal SrVO₃, and VO₂, whose ions really pair."], "caution": "Some of these results are doubtful; see the notes after them.", "structure": {"cell": {"a": 5.842, "b": 4.006, "c": 6.907, "beta": 110.38}, "sites": [["Sr", "2e", 0.0145, 0.25, 0.2623], ["V", "2e", 0.4976, 0.25, 0.8392], ["O", "2e", 0.2082, 0.25, 0.6437], ["O", "2e", 0.5169, 0.25, 0.1178], ["O", "2e", 0.7943, 0.25, 0.8355]], "relaxed_in": "r²SCAN+U (U = 1 eV on V)", "starting_structure": "a calculated one from the Open Quantum Materials Database"}, "values": {"band_gap_eV": 2.26, "gap_type": "direct, or nearly so", "valence_top_at": "zone-boundary point k = (0, 0, 0.5)", "conduction_bottom_at": "zone-boundary point k = (0, 0, 0.5)", "least_direct_gap_eV": 2.26, "numerical_error_eV": 0.09, "band_gap_with_spin_orbit_eV": 2.25, "band_gap_in_r²SCAN_eV": 0.67, "distance_between_the_two_spins'_valence_tops_eV": 2.95, "distance_between_the_two_spins'_conduction_bottoms_eV": 0.57, "quasiparticle_weight_at_valence_top": 0.72, "quasiparticle_weight_at_conduction_bottom": 0.71}, "ground_state": {"method": "r²SCAN+U", "program": "our DFT code", "energy_above_hull_meV_per_atom": 24, "band_gap_eV": 1.13, "magnetic_order": "ferromagnetic", "kind_of_order_is_decided_in_this_method": false}, "notes_on_the_results": {"notes": ["Both edges belong to the majority spin.", "Other k-points, in another valley or along a flat band, lie so near an edge in energy that whether the gap is direct is too close to tell.", "The valence top of the majority spin lies 2.95 eV above the other spin's, and the conduction bottom of the majority spin lies 0.57 eV below the other spin's. The two bottoms lie 0.66 eV apart in r²SCAN+U and 0.61 eV apart in r²SCAN.", "By their charge within the atoms' spheres, the states at the top are 57% V d and 27% O p, and those at the bottom 65% V d and 15% O p. Those at the other spin's bottom are 67% V d and 12% O p. In these runs r²SCAN's own gap is 0.67 eV. The electrons' permittivity ε∞, in the RPA on r²SCAN's orbitals, is 3.8 on the finest mesh, and 4.0 on the one before. The quasiparticles' weights Z are 0.72 at the top and 0.71 at the bottom.", "Convergence: meshes of 8 and 12 k-points, with the screening and the empty bands cut off at 100 eV, put the two edge states 2.35 eV apart. Extrapolating the mesh changes that by −0.04 eV, and extrapolating the basis by −0.06 eV. These steps are numerical, and only their sum is G₀W₀'s gap. The basis's effect was found on a coarse mesh, with cutoffs of up to 370 eV, and carried to these states by a fit on their orbitals. The gap's numerical error is about ±0.09 eV, mostly from the k-mesh. The error of the conduction bottoms' distance is about ±0.08 eV.", "With spin–orbit coupling and the spins along c, the gap is 2.25 eV and the two spins' conduction bottoms lie 0.57 eV apart. The shifts are those of like states in self-consistent r²SCAN+U, at the edges' k-points and others near them in energy. That run has a U of 4 eV, starts from the collinear filling of the d orbitals, and tries no other.", "The remaining notes are on the crystal's structure and ground state.", "The crystal lies 24 meV per atom above another structure of this formula, one built by analogy with a form of CaVO₃, in space group Cmmm.", "Another structure of this formula, a measured one (COD 1512117) in space group Pm-3m, lies 12 meV per atom below the crystal.", "The magnetic order is undecided, since the lowest states are too close to rank with confidence.", "The gap depends on the order: in r²SCAN+U and on the same k-points, another state, with opposed spins and no net moment, has a gap that is 0.08 eV wider."]}, "run_times": {"this_property": ["Our DFT code, r²SCAN+U single point with band energies (10 atoms, 280 k-points, bands at 3 k-points, spin-polarised): 12 s on 16 vCPUs (AMD EPYC)."]}}